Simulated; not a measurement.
{"formula": "GeSi", "space_group": "F-43m", "property": "a dopant's or impurity's charge states, levels and formation energy", "of": {"defect": "Pd on Si's site"}, "series": ["Guests on Si's site in GeSi (F-43m)", "Pd on Si's site in different crystals"], "results": {"r²SCAN": {"method": {"name": "r²SCAN supercell at one k-point, searched from several starting structures in PBEsol, corrected for its size, and set against HSE06's band edges, with the energies of the states that are stable or nearly so from a larger supercell of 128 atoms at four k-points", "program": "VASP 6.6.1 for the supercells and the alignment of the band edges, and our DFT code for the host's permittivities, gap in HSE06 and competing phases, with our own scripts for the search, the relaxations and the size correction", "known_error": "As it's run here, against 33 measured levels of 4d and 5d metals on a site (21 in Si or Ge), this method was 0.18 eV off on average, or 14% of the gap (35% at worst), and mostly too high, where guessing mid-gap is 26% off. Any that it didn't find in the gap (5) count as at its edge. That passed our mark. The tests of the method as it's run here weren't blind: the calculation, and our rules for which values count, were refined after results on those cases had been seen, though nothing was fitted to them. Formation energies were checked only for 8 interstitial 3d metals in Si, and were 0.43 eV (16%) from measured ones on average, and mostly too low.", "formation_energies": "They are VASP's, all raised by 0.04 eV, which is our DFT code's difference from it on single points at a charge of 0, each with its own elements. That is because VASP's PAW files here are lighter."}, "values": {"host_band_gap_in_HSE06_eV": 1.09, "stable_charges": [1, 0, -1], "transition_levels": [{"charges": "+1/0", "above_valence_band_eV": 0.27, "below_conduction_band_eV": 0.82}, {"charges": "0/-1", "above_valence_band_eV": 0.8, "below_conduction_band_eV": 0.3}], "formation_energy_with_fermi_level_at_valence_band_top_eV": {"+2": 2.25, "+1": 1.92, "0": 2.19, "-1": 2.98, "-2": 4.18}, "formation_energy_with_fermi_level_in_mid_gap_eV": 2.19, "growth_for_these_energies": {"favours_the_defect": "most", "chemical_potentials_from_elements_at_0_K_eV": {"Pd": -1.02, "Si": 0.0}, "in_equilibrium_with": ["the phases into which the crystal would decompose, in its place", "elemental Si", "solid Pd₂Si from the Materials Project"]}, "unpaired_electrons": {"+1": 1, "0": 0, "-1": 1}, "capture_of_a_carrier": {"check_of_the_relaxation_energy": {"method": "r²SCAN in VASP, on its own structures, corrected for each cell's size", "in_the_first_supercell_at_one_k_point_eV": 0.16, "in_128_atoms_with_four_k_points_eV": 0.06, "note": "With those four the defect's level is a partly filled band, which can hide a real Jahn–Teller distortion, so that cell's value may itself be too low."}, "doubt": "In r²SCAN a larger supercell with four k-points makes the relaxation energy 62% lower. With those four the defect's level is a partly filled band, which can hide a real Jahn–Teller distortion, so that cell's value may itself be too low. Neither cell's value is known to be right. This capture's own is the first cell's, so it and the distance, Huang–Rhys factor, barrier and emission that go with it can't be trusted. The zero-phonon line doesn't depend on it.", "charge_before": -1, "captures": "hole", "zero_phonon_line_eV": 0.79, "relaxation_energy_eV": 0.16, "mean_phonon_energy_meV": 30, "huang_rhys_factor": null, "classical_barrier_to_nonradiative_capture_eV": null, "emission_peak_if_radiative_eV": null, "emission_width_at_300_K_eV": null}}, "bader_charges": {"method": "Bader's partition of r²SCAN's density in our DFT code, on VASP's structures and spins, in units of e. They are usually much smaller than formal charges.", "by_the_cell's_charge": {"+1": {"guest": -0.43, "atom_that_it_replaces": 0.34, "nearest_neighbours": [{"element": "Ge", "count": 4, "mean_charge": -0.13, "in_the_perfect_crystal": -0.34}]}, "0": {"guest": -0.47, "atom_that_it_replaces": 0.34, "nearest_neighbours": [{"element": "Ge", "count": 4, "mean_charge": -0.14, "in_the_perfect_crystal": -0.34}]}, "−1": {"guest": -0.55, "atom_that_it_replaces": 0.34, "nearest_neighbours": [{"element": "Ge", "count": 4, "mean_charge": -0.12, "in_the_perfect_crystal": -0.34}]}}}, "second_code": {"method": "Our DFT code repeated the stable states in r²SCAN as single points on VASP's structures and spins, with its own PAW files and its own energies of the elements. It then searched each for a lower electronic state, with the spin free and the atoms held. The structures, the band edges, any change in a larger supercell and any hydrogen-like estimate are taken from the first calculation, so those aren't checked.", "levels_above_valence_band": {"(+1/0)": {"VASP_eV": 0.27, "dft_eV": 0.27, "difference_as_percent_of_the_gap": 0.3}, "(0/−1)": {"VASP_eV": 0.8, "dft_eV": 0.79, "difference_as_percent_of_the_gap": -0.4}}, "formation_energy_from_the_elements_in_mid_gap": {"VASP_eV": 1.12, "dft_eV": 1.16, "difference_as_percent": 3.7}, "search_by_charge": {"+1": "It found no state more than 0.05 eV lower.", "0": "It found no state more than 0.05 eV lower.", "−1": "It found no state more than 0.05 eV lower."}}, "g0w0": {"method": "Our DFT code ran G₀W₀ from r²SCAN, without spin–orbit coupling, on the host's own cell, with a k-mesh of 4×4×4, and on the defect's closed shells, with the supercell's 54 sites and one k-point. A closed shell's quasiparticle gives the level with the atoms held, and our own code corrects that for the cell's size, taking its charge as a point. VASP's energy of the relaxation that follows is added where an electron leaves, and subtracted where one arrives. A level that takes several electrons at once is the mean of its steps. These levels weren't converged in the cell's size or checked against measurements, and a d or f level can depend strongly on the functional from which G₀W₀ starts.", "host's_gap_eV": 1.18, "levels": {"(+1/0)": {"r²SCAN's_level_as_percent_of_HSE06's_gap": 25, "G₀W₀'s_level_above_its_valence_band_eV": 0.35, "as_percent_of_its_gap": 30, "steps": [{"from_charge": 0, "to_charge": 1, "G₀W₀'s_level_with_the_atoms_held_eV": -0.04, "r²SCAN's_relaxation_energy_eV": 0.2, "change_in_a_larger_supercell_eV": 0.18}]}, "(0/−1)": {"r²SCAN's_level_as_percent_of_HSE06's_gap": 73, "G₀W₀'s_level_above_its_valence_band_eV": 0.81, "as_percent_of_its_gap": 69, "steps": [{"from_charge": 0, "to_charge": -1, "G₀W₀'s_level_with_the_atoms_held_eV": 1.05, "r²SCAN's_relaxation_energy_eV": 0.16, "change_in_a_larger_supercell_eV": -0.08}]}}}}, "HSE06": {"method": {"name": "HSE06 supercell at one k-point, with the atoms relaxed from where r²SCAN left them after a search in PBEsol, and corrected for its size, with r²SCAN's changes of energy in a larger supercell of 128 atoms at four k-points", "program": "Our DFT code, after the semilocal runs in VASP 6.6.1, with our own scripts for the search, the relaxations and the size correction", "known_error": "As it's run here, against 33 measured levels of 4d and 5d metals on a site (21 in Si or Ge), this method was 0.12 eV off on average, or 10% of the gap (32% at worst), and mostly too high, where guessing mid-gap is 26% off. Any that it didn't find in the gap (6) count as at its edge. That passed our mark. The tests of the method as it's run here weren't blind: the calculation, and our rules for which values count, were refined after results on those cases had been seen, though nothing was fitted to them."}, "values": {"host_band_gap_eV": 1.09, "stable_charges": [1, 0, -1], "transition_levels": [{"charges": "+1/0", "above_valence_band_eV": 0.21, "below_conduction_band_eV": 0.88}, {"charges": "0/-1", "above_valence_band_eV": 0.76, "below_conduction_band_eV": 0.33}], "capture_of_a_carrier": {"check_of_the_relaxation_energy": {"method": "r²SCAN in VASP, on its own structures, corrected for each cell's size", "in_the_first_supercell_at_one_k_point_eV": 0.16, "in_128_atoms_with_four_k_points_eV": 0.06, "note": "With those four the defect's level is a partly filled band, which can hide a real Jahn–Teller distortion, so that cell's value may itself be too low."}, "doubt": "In r²SCAN a larger supercell with four k-points makes the relaxation energy 62% lower. With those four the defect's level is a partly filled band, which can hide a real Jahn–Teller distortion, so that cell's value may itself be too low. Neither cell's value is known to be right. This capture's own is the first cell's, so it and the distance, Huang–Rhys factor, barrier and emission that go with it can't be trusted. The zero-phonon line doesn't depend on it.", "charge_before": -1, "captures": "hole", "zero_phonon_line_eV": 0.76, "relaxation_energy_eV": 0.17, "mean_phonon_energy_meV": 28, "huang_rhys_factor": null, "classical_barrier_to_nonradiative_capture_eV": null, "emission_peak_if_radiative_eV": null, "emission_width_at_300_K_eV": null}}}, "DD-RSH-CAM": {"method": {"name": "DD-RSH-CAM supercell at one k-point, with the atoms relaxed from where r²SCAN left them after a search in PBEsol, and corrected for its size, with r²SCAN's changes of energy in a larger supercell of 128 atoms at four k-points", "program": "Our DFT code, after the semilocal runs in VASP 6.6.1, with our own scripts for the search, the relaxations and the size correction", "known_error": "As it's run here, against 31 measured levels of 4d and 5d metals on a site (21 in Si or Ge), this method was 0.17 eV off on average, or 13% of the gap (32% at worst), and mostly too high, where guessing mid-gap is 25% off. Any that it didn't find in the gap (6) count as at its edge. That passed our mark. It gave no value for 2 more. The tests of the method as it's run here weren't blind: the calculation, and our rules for which values count, were refined after results on those cases had been seen, though nothing was fitted to them."}, "values": {"host_band_gap_eV": 1.01, "stable_charges": [1, 0, -1], "transition_levels": [{"charges": "+1/0", "above_valence_band_eV": 0.21, "below_conduction_band_eV": 0.8}, {"charges": "0/-1", "above_valence_band_eV": 0.76, "below_conduction_band_eV": 0.25}], "capture_of_a_carrier": {"check_of_the_relaxation_energy": {"method": "r²SCAN in VASP, on its own structures, corrected for each cell's size", "in_the_first_supercell_at_one_k_point_eV": 0.16, "in_128_atoms_with_four_k_points_eV": 0.06, "note": "With those four the defect's level is a partly filled band, which can hide a real Jahn–Teller distortion, so that cell's value may itself be too low."}, "doubt": "In r²SCAN a larger supercell with four k-points makes the relaxation energy 62% lower. With those four the defect's level is a partly filled band, which can hide a real Jahn–Teller distortion, so that cell's value may itself be too low. Neither cell's value is known to be right. This capture's own is the first cell's, so it and the distance, Huang–Rhys factor, barrier and emission that go with it can't be trusted. The zero-phonon line doesn't depend on it.", "charge_before": -1, "captures": "hole", "zero_phonon_line_eV": 0.76, "relaxation_energy_eV": 0.15, "mean_phonon_energy_meV": 28, "huang_rhys_factor": null, "classical_barrier_to_nonradiative_capture_eV": null, "emission_peak_if_radiative_eV": null, "emission_width_at_300_K_eV": null}}}}, "agreement": "The functionals r²SCAN, HSE06 and DD-RSH-CAM agree that this defect can turn positive (a donor level) or negative (an acceptor level), and that it is stable at a charge of +1, 0 and −1. A level counts here however deep it is, and needn't dope the crystal. Of the levels that can be compared, (+1/0) differs most: r²SCAN, HSE06 and DD-RSH-CAM put it 25%, 19% and 21% of the way up their gaps, and differ by 6% of the gap. These results aren't independent: the hybrids start from r²SCAN's structures and spins, or from each other's, and try no other charge, and r²SCAN takes HSE06's band edges.", "formation_energy_from_the_elements_in_mid_gap": {"about": "The guest comes from its element at 0 K, and any atom that it replaces returns to its own, so no compound limits their chemical potentials. The Fermi level is in the middle of HSE06's gap, and each method has its own lowest charge there. The elements have r²SCAN's structures and magnetic orders in each method, but for weak moments and moves worth under 0.05 eV, and any change that r²SCAN found in a larger supercell is added in each. Unless it's noted otherwise, the r²SCAN and rev-vdW-DF2 values are VASP's, shifted by our DFT code's difference from it on single points in r²SCAN. The HSE06 value comes from the same code and supercells as its levels, with no dispersion forces. The rev-vdW-DF2 value comes from single points in VASP on r²SCAN's structures and spins, at each charge within 0.5 eV of the lowest in r²SCAN. HSE06's and rev-vdW-DF2's formation energies haven't been checked against measurements. HSE06's value rests on elemental Pd, and a hybrid is poorly suited to a metal with partly filled d bands.", "r²SCAN": {"program": "VASP, shifted towards our DFT code", "charge": 0, "energy_eV": 1.16}, "HSE06": {"program": "our DFT code", "charge": 0, "energy_eV": 1.1, "by_charge_with_fermi_level_at_valence_band_top_eV": {"+1": 0.88, "0": 1.1, "−1": 1.86}}, "rev-vdW-DF2": {"program": "VASP, shifted towards our DFT code", "charge": 0, "energy_eV": 0.96}, "agreement": {"on_the_sign": "they agree", "spread_eV": 0.2, "spread_as_percent_of_the_mean_size": 19}}, "explaining_quantities": {"about": "These are for the first supercell, and the charges that came out stable, except those whose energy is only an estimate. Each functional relaxes from the last one's structure, and stops once it's predicted to gain under 8 meV more (16 in r²SCAN, after its first step), so distances may be a few hundredths of an Å off its own minimum, or still the last one's. One k-point can split bonds that should be equal, by as much as 6% for a soft centre in a narrow gap, and so a splitting of that size doesn't show a real distortion. A guest's move off its site may be false too. Orbitals are Kohn–Sham ones at the supercell's one k-point, which misses the band edges, and count from that functional's own valence-band top with no correction for the cell's charge, so they aren't transition levels. The nearest atoms needn't all be bonded.", "host_band_edges_on_r²SCAN's_structure_with_the_mean_potentials_aligned": {"r²SCAN": {"valence_band_top_eV": 0.0, "conduction_band_bottom_eV": 0.78}, "HSE06": {"valence_band_top_eV": -0.21, "conduction_band_bottom_eV": 0.89}}, "host_static_permittivity_in_r²SCAN_principal_values": [13.0, 13.0, 13.0], "r²SCAN": {"moments_and_shares": "within VASP's atomic spheres", "nearest_atoms_of_the_replaced_atom_Å": {"Ge": [2.4, 2.4, 2.41, 2.4]}, "by_charge": {"+1": {"no_atom_moved_in_this_functional": true, "nearest_atoms_Å": {"Ge": [2.42, 2.42, 2.44, 2.44]}, "guest_off_its_site_Å": 0.02, "largest_move_of_a_host_atom_Å": 0.09, "the_cell's_moment_μB": 1, "moment_on_the_guest_μB": 0.21, "highest_filled_orbital": {"eV": -0.29, "percent_on_the_guest": 31}, "lowest_empty_orbital": {"eV": 0.11, "percent_on_the_guest": 35}}, "0": {"nearest_atoms_Å": {"Ge": [2.37, 2.37, 2.45, 2.45]}, "guest_off_its_site_Å": 0.23, "largest_move_of_a_host_atom_Å": 0.25, "the_cell's_moment_μB": 0, "highest_filled_orbital": {"eV": -0.16, "percent_on_the_guest": 29}, "lowest_empty_orbital": {"eV": 0.68, "percent_on_the_guest": 33}}, "-1": {"no_atom_moved_in_this_functional": true, "nearest_atoms_Å": {"Ge": [2.35, 2.35, 2.39, 2.39]}, "guest_off_its_site_Å": 0.14, "largest_move_of_a_host_atom_Å": 0.14, "the_cell's_moment_μB": 1, "moment_on_the_guest_μB": 0.21, "highest_filled_orbital": {"eV": 0.45, "percent_on_the_guest": 32}, "lowest_empty_orbital": {"eV": 0.75, "percent_on_the_guest": 34}}}}, "HSE06": {"moments_and_shares": "Hirshfeld's and Voronoi's, in our DFT code", "nearest_atoms_of_the_replaced_atom_Å": {"Ge": [2.4, 2.4, 2.41, 2.4]}, "by_charge": {"+1": {"nearest_atoms_Å": {"Ge": [2.45, 2.45, 2.48, 2.48]}, "guest_off_its_site_Å": 0.01, "largest_move_of_a_host_atom_Å": 0.11, "the_cell's_moment_μB": 1, "moment_on_the_guest_μB": 0.23, "highest_filled_orbital": {"eV": -0.3, "percent_on_the_guest": 19}, "lowest_empty_orbital": {"eV": 0.53, "percent_on_the_guest": 22}}, "0": {"nearest_atoms_Å": {"Ge": [2.37, 2.38, 2.46, 2.46]}, "guest_off_its_site_Å": 0.24, "largest_move_of_a_host_atom_Å": 0.27, "the_cell's_moment_μB": 0, "highest_filled_orbital": {"eV": -0.22, "percent_on_the_guest": 16}, "lowest_empty_orbital": {"eV": 1.02, "percent_on_the_guest": 21}}, "-1": {"nearest_atoms_Å": {"Ge": [2.38, 2.4, 2.41, 2.41]}, "guest_off_its_site_Å": 0.14, "largest_move_of_a_host_atom_Å": 0.13, "the_cell's_moment_μB": 1, "moment_on_the_guest_μB": 0.25, "highest_filled_orbital": {"eV": 0.42, "percent_on_the_guest": 20}, "lowest_empty_orbital": {"eV": 1.11, "percent_on_the_guest": 22}}}}, "DD-RSH-CAM": {"moments_and_shares": "Hirshfeld's and Voronoi's, in our DFT code", "nearest_atoms_of_the_replaced_atom_Å": {"Ge": [2.4, 2.4, 2.41, 2.4]}, "by_charge": {"+1": {"nearest_atoms_Å": {"Ge": [2.44, 2.44, 2.47, 2.47]}, "guest_off_its_site_Å": 0.0, "largest_move_of_a_host_atom_Å": 0.1, "the_cell's_moment_μB": 1, "moment_on_the_guest_μB": 0.23, "highest_filled_orbital": {"eV": -0.28, "percent_on_the_guest": 18}, "lowest_empty_orbital": {"eV": 0.5, "percent_on_the_guest": 21}}, "0": {"nearest_atoms_Å": {"Ge": [2.37, 2.37, 2.45, 2.45]}, "guest_off_its_site_Å": 0.24, "largest_move_of_a_host_atom_Å": 0.27, "the_cell's_moment_μB": 0, "highest_filled_orbital": {"eV": -0.22, "percent_on_the_guest": 15}, "lowest_empty_orbital": {"eV": 1.01, "percent_on_the_guest": 19}}, "-1": {"nearest_atoms_Å": {"Ge": [2.37, 2.37, 2.4, 2.4]}, "guest_off_its_site_Å": 0.15, "largest_move_of_a_host_atom_Å": 0.14, "the_cell's_moment_μB": 1, "moment_on_the_guest_μB": 0.24, "highest_filled_orbital": {"eV": 0.44, "percent_on_the_guest": 18}, "lowest_empty_orbital": {"eV": 1.1, "percent_on_the_guest": 20}}}}}, "structure": {"host": {"relaxed_in": "r²SCAN", "relaxed_by": "our DFT code", "cell": {"a": 5.547}, "sites": [["Ge", "4a", 0, 0, 0], ["Si", "4c", 0.25, 0.25, 0.25]], "starting_structure": "a calculated one from the Materials Project"}, "defect_in_r²SCAN": {"supercell_vectors_Å": [[-8.32, 0.0, 8.32], [0.0, 8.32, 8.32], [-8.32, 8.32, 0.0]], "the_16_nearest_atoms_from_the_guest_by_charge_Å": {"+1": [["Ge", -1.42, -1.33, -1.43], ["Ge", 1.41, -1.35, 1.43], ["Ge", 1.4, 1.39, -1.44], ["Ge", -1.43, 1.39, 1.42], ["Si", 2.78, 2.74, 0.03], ["Si", -2.75, -2.76, 0.02], ["Si", 2.76, -2.76, 0.0], ["Si", 0.02, -2.77, -2.76], ["Si", 0.02, 2.74, 2.79], ["Si", -2.78, 2.75, -0.02], ["Si", -0.01, -2.77, 2.77], ["Si", -0.02, 2.75, -2.79], ["Si", 2.79, -0.07, -2.79], ["Si", -2.79, -0.07, 2.79], ["Si", 2.79, -0.01, 2.8], ["Si", -2.8, 0.0, -2.8]], "0": [["Ge", -1.51, -1.0, -1.53], ["Ge", 1.51, -1.03, 1.52], ["Ge", 1.35, 1.54, -1.35], ["Ge", -1.34, 1.54, 1.35], ["Si", -2.76, -2.49, -0.04], ["Si", -0.04, -2.49, -2.78], ["Si", 2.78, -2.49, 0.06], ["Si", 0.07, -2.5, 2.79], ["Si", -2.76, 0.17, 2.78], ["Si", 2.78, 0.17, -2.76], ["Si", -2.75, 2.95, -0.01], ["Si", 0.0, 2.95, -2.76], ["Si", 2.76, 2.95, 0.02], ["Si", 0.02, 2.95, 2.77], ["Si", 2.86, 0.27, 2.86], ["Si", -2.87, 0.28, -2.87]], "-1": [["Ge", -1.45, -1.15, -1.46], ["Ge", 1.43, -1.17, 1.46], ["Ge", -1.31, 1.52, 1.3], ["Ge", 1.28, 1.52, -1.33], ["Si", 2.76, -2.6, 0.06], ["Si", -2.76, -2.6, -0.05], ["Si", -0.06, -2.61, -2.77], ["Si", 0.06, -2.61, 2.77], ["Si", 2.72, 0.12, -2.73], ["Si", -2.73, 0.12, 2.73], ["Si", 2.8, 0.13, 2.81], ["Si", 2.74, 2.89, 0.0], ["Si", -2.82, 0.14, -2.82], ["Si", -2.76, 2.9, 0.0], ["Si", 0.0, 2.9, 2.76], ["Si", -0.01, 2.9, -2.77]]}}}, "notes": {"on all the methods": ["Charges from +2 to −4 were calculated, in a supercell of 54 atoms whose images lie 11.8 Å apart. There, at one mean-value k-point, away from Γ, VASP relaxed 55 defect structures with PBEsol, and then, with r²SCAN, the best at each charge that the defect held. A relaxation stops, often at its first step in the second functional, once it is predicted to gain under 4 meV more in the first or 8 meV in the second (16 after its first step), and that gain is counted. One that runs out of steps may have up to 50 meV left. The size correction (after Kumagai and Oba) uses a static permittivity of 13.0. Of the structures in PBEsol, 28 began from random distortions, at charges of +2, +1, 0, −1 and −2. Where PBEsol left other forms near the best there, the lowest few were relaxed in r²SCAN too. That stage found no clearly lower state that is counted. Since the first supercell's size can decide between close structures, one more of them, at a charge of −2, was relaxed in r²SCAN in a larger one too. No clearly lower state came of that.", "Only the nearest neighbours are listed, so longer bonds may be left out.", "Every value leaves out spin–orbit coupling, which in r²SCAN narrows the host's gap by 0.06 eV (7%).", "The host was relaxed with its symmetry kept. On a coarser k-mesh that both codes took, VASP's gap with the supercell's PAW files differs from our DFT code's in HSE06 by +0.009 eV (+0.9%), and in DD-RSH-CAM by +0.058 eV (+5.8%). The conduction-band bottom is set by our DFT code's gap, so depths below it from VASP's cells would change by as much against VASP's own.", "DD-RSH-CAM's share of exact exchange comes from the electronic permittivity in r²SCAN, and wasn't made self-consistent. Fitted to the screening in the random-phase approximation on r²SCAN's bands, its inverse range is 1.22 Å⁻¹.", "The search can still miss a lower structure. In 91 settled defects of a random sample, twelve further random starting structures at each charge that they held lowered the least energy at some Fermi level by over 0.1 eV in 11, in r²SCAN's first supercell. The median of those falls was 0.4 eV (17% of the gap), and the largest 1.9 eV. Counting unstable charges too, 27 of 424 states fell by over 0.1 eV. This record's values include no such further random structures.", "To scale any error here, 0.1 eV is 9.1% of this crystal's gap in HSE06. The tests and other runs of ours that the methods' notes cite mostly used earlier builds of the programs."], "on r²SCAN": ["Aligned by the mean electrostatic potential, HSE06's valence-band top lies 0.21 eV below r²SCAN's, and its conduction-band bottom 0.11 eV above r²SCAN's, whose gap is 0.78 eV with the supercell's settings. Unless it is said below, a deep level stays put while those edges move, so its depth changes by that edge's shift.", "With r²SCAN, VASP also relaxed the states that are stable or nearly so in a larger supercell, of 128 atoms whose images lie 15.7 Å apart, and corrected them likewise. That changed their energies by +0.17 eV at +1, +0.35 eV at 0, +0.27 eV at −1 and +0.28 eV at −2. In that cell they and the perfect crystal were last relaxed with four k-points in place of one, which by itself changed their energies by up to 0.14 eV. The results include those changes, while the structures and the relaxation that follows a capture are the first cell's. Any other charge takes the change of the nearest one that was repeated. Counting from the valence-band top, the first cell alone gave (+1/0) at 0.09 eV; (0/−1) at 0.88 eV. A still larger cell might move (+1/0) and the formation energy by up to as much again, either way.", "At a charge of −1, with one unpaired electron and 35% of the atoms' spin on one Pd, it has 4 Ge at 2.35 to 2.39 Å, where Si had 4 Ge at 2.40 Å. At a charge of 0, it has 4 Ge at 2.37 to 2.45 Å, where Si had 4 Ge at 2.40 Å. At a charge of +1, with one unpaired electron and 68% of the atoms' spin on one Pd and two Ge, it has 4 Ge at 2.42 to 2.44 Å, where Si had 4 Ge at 2.40 Å.", "These energies put the crystal 14 meV per atom above its competing phases of other formulas, which is within the functional's error, so it is taken as level with them, which narrows the chemical potentials' range or fixes them.", "At a charge of −1 the defect can capture a hole from the valence-band top, which frees 0.79 eV. The atoms then move, by 2.6 amu^½ Å in mass-weighted distance, and give 0.16 eV to phonons. By the forces that set off that motion, the phonons' mean energy is 30 meV. Any error in HSE06's gap passes into these energies. This isn't the light of a transition within Pd's own d or f shells, which wasn't calculated. In our tests of an earlier version of this method in GaN, emission peaks were 0.15 to 0.9 eV too low, or 4 to 26% of its gap. In r²SCAN a larger supercell with four k-points makes the relaxation energy 62% lower. With those four the defect's level is a partly filled band, which can hide a real Jahn–Teller distortion, so that cell's value may itself be too low. Neither cell's value is known to be right. This capture's own is the first cell's, so it and the distance, Huang–Rhys factor, barrier and emission that go with it can't be trusted. The zero-phonon line doesn't depend on it.", "Where Pd has a partly filled d or f shell, its levels are less sure, since r²SCAN misplaces such a shell.", "With the Fermi level at the valence-band top, the formation energy is 8.50 eV at a charge of −4. By these runs that charge is never stable, and in a larger cell the defect may not keep it.", "The chemical potentials rest on energies at 0 K in r²SCAN, by our DFT code, of the elements, the host and any competing phases, each relaxed within its symmetry and searched for lower magnetic states in small cells. Those phases were picked from lists of known and predicted crystals by earlier calculations and learned potentials' estimates, so one may have been missed. Unmeasured cells that seem to be only the host with a little of the guest weren't counted."], "on HSE06": ["Our DFT code then relaxed the perfect cell and eight of the defect's structures in HSE06, on the same lattice. The perfect cell's atoms hardly moved. The valence-band top is the perfect cell's highest level, moved by HSE06's step from its k-point to the true top, and the gap of 1.1 eV is HSE06's by our DFT code.", "At each structure's end our DFT code searched for a lower electronic state, with the net spin free. The atoms were held in that search, so it can miss a state that is lower only once they have moved. For the states that count it found none more than 0.03 eV lower.", "With r²SCAN, VASP also relaxed the states that are stable or nearly so in a larger supercell, of 128 atoms whose images lie 15.7 Å apart, and corrected them likewise. That changed their energies by +0.17 eV at +1, +0.35 eV at 0, +0.27 eV at −1 and +0.28 eV at −2. In that cell they and the perfect crystal were last relaxed with four k-points in place of one, which by itself changed their energies by up to 0.14 eV. HSE06 wasn't run in that cell, and its energies at those charges are given the same changes. A still larger cell might move a level by up to as much again, either way. Any other charge takes the change of the nearest one that was repeated.", "As the Fermi level rises through the gap, the defect's charge goes from +1 to 0, then −1. (+1/0) lies 0.21 eV above the valence-band top and 0.88 eV below the conduction-band bottom. (0/−1) lies 0.76 eV above the valence-band top and 0.33 eV below the conduction-band bottom.", "Counting from the valence-band top, the study from r²SCAN's energies, in the same gap, has (+1/0) at 0.27 eV; (0/−1) at 0.79 eV.", "At a charge of −1, with one unpaired electron and 37% of the atoms' spin on one Pd and one Ge, it has 4 Ge at 2.38 to 2.41 Å, where Si had 4 Ge at 2.40 Å. At a charge of 0, it has 4 Ge at 2.37 to 2.46 Å, where Si had 4 Ge at 2.40 Å. At a charge of +1, with one unpaired electron and 58% of the atoms' spin on one Pd and two Ge, it has 4 Ge at 2.45 to 2.48 Å, where Si had 4 Ge at 2.40 Å.", "The defect's own relaxation in HSE06 gained 0.02 eV at +2, 0.02 eV at +1, 0.01 eV at 0, 0.75 eV at −1, 0.01 eV at −2 and 0.03 eV at −4.", "At a charge of −1 the defect can capture a hole from the valence-band top, which frees 0.76 eV. The atoms then move, by 2.9 amu^½ Å in mass-weighted distance, and give 0.17 eV to phonons. By the forces that set off that motion, the phonons' mean energy is 28 meV. Any error in HSE06's gap passes into these energies. This isn't the light of a transition within Pd's own d or f shells, which wasn't calculated. This hybrid's light, as it's calculated here, wasn't checked against measurement. In r²SCAN a larger supercell with four k-points makes the relaxation energy 62% lower. With those four the defect's level is a partly filled band, which can hide a real Jahn–Teller distortion, so that cell's value may itself be too low. Neither cell's value is known to be right. This capture's own is the first cell's, so it and the distance, Huang–Rhys factor, barrier and emission that go with it can't be trusted. The zero-phonon line doesn't depend on it.", "Where Pd has a partly filled d or f shell, its levels are less sure, since its starting structures and spins come from semilocal functionals, and a hybrid too can misplace such a shell."], "on DD-RSH-CAM": ["Our DFT code then relaxed the perfect cell and eight of the defect's structures in DD-RSH-CAM, on the same lattice. The perfect cell's atoms hardly moved. The valence-band top is the perfect cell's highest level, moved by DD-RSH-CAM's step from its k-point to the true top, and the gap of 1.0 eV is DD-RSH-CAM's by our DFT code. DD-RSH-CAM's share of exact exchange falls from 100% at short range to 8% at long range, which is the inverse of the crystal's electronic permittivity, and is half way between at 0.4 Å.", "At each structure's end our DFT code searched for a lower electronic state, with the net spin free. The atoms were held in that search, so it can miss a state that is lower only once they have moved. For the states that count it found none more than 0.03 eV lower.", "With r²SCAN, VASP also relaxed the states that are stable or nearly so in a larger supercell, of 128 atoms whose images lie 15.7 Å apart, and corrected them likewise. That changed their energies by +0.17 eV at +1, +0.35 eV at 0, +0.27 eV at −1 and +0.28 eV at −2. In that cell they and the perfect crystal were last relaxed with four k-points in place of one, which by itself changed their energies by up to 0.14 eV. DD-RSH-CAM wasn't run in that cell, and its energies at those charges are given the same changes. A still larger cell might move a level by up to as much again, either way. Any other charge takes the change of the nearest one that was repeated.", "As the Fermi level rises through the gap, the defect's charge goes from +1 to 0, then −1. (+1/0) lies 0.21 eV above the valence-band top and 0.80 eV below the conduction-band bottom. (0/−1) lies 0.76 eV above the valence-band top and 0.25 eV below the conduction-band bottom.", "Counting from the valence-band top, the study from r²SCAN's energies, in HSE06's gap of 1.1 eV, has (+1/0) at 0.27 eV; (0/−1) at 0.79 eV. That puts (+1/0) 0.82 eV and (0/−1) 0.30 eV below HSE06's conduction-band bottom.", "At a charge of −1, with one unpaired electron and 36% of the atoms' spin on one Pd and one Ge, it has 4 Ge at 2.37 to 2.40 Å, where Si had 4 Ge at 2.40 Å. At a charge of 0, it has 4 Ge at 2.37 to 2.45 Å, where Si had 4 Ge at 2.40 Å. At a charge of +1, with one unpaired electron and 57% of the atoms' spin on one Pd and two Ge, it has 4 Ge at 2.44 to 2.47 Å, where Si had 4 Ge at 2.40 Å.", "The defect's own relaxation in DD-RSH-CAM gained 0.01 eV at +2, 0.02 eV at +1, 0.01 eV at 0, 0.01 eV at −1, 0.01 eV at −2 and 0.01 eV at −4.", "At a charge of −1 the defect can capture a hole from the valence-band top, which frees 0.76 eV. The atoms then move, by 2.7 amu^½ Å in mass-weighted distance, and give 0.15 eV to phonons. By the forces that set off that motion, the phonons' mean energy is 28 meV. Any error in DD-RSH-CAM's gap passes into these energies. This isn't the light of a transition within Pd's own d or f shells, which wasn't calculated. This hybrid's light, as it's calculated here, wasn't checked against measurement. In r²SCAN a larger supercell with four k-points makes the relaxation energy 62% lower. With those four the defect's level is a partly filled band, which can hide a real Jahn–Teller distortion, so that cell's value may itself be too low. Neither cell's value is known to be right. This capture's own is the first cell's, so it and the distance, Huang–Rhys factor, barrier and emission that go with it can't be trusted. The zero-phonon line doesn't depend on it.", "Where Pd has a partly filled d or f shell, its levels are less sure, since its starting structures and spins come from semilocal functionals, and a hybrid too can misplace such a shell."]}, "run_times": ["HSE06 single point, with a search for lower states, in our DFT code, 2 runs (54 atoms): 10 to 16 s each on one H200.", "HSE06 relaxation, with a search for lower states, in our DFT code, 7 runs (54 atoms): 14 to 50 s each on one H200.", "HSE06 band edges of the host in our DFT code (2 atoms): 5 s on 16 vCPUs (AMD EPYC).", "HSE06 relaxation, with a search for lower states, in our DFT code, 2 runs (54 atoms): 335 to 437 s each on 8 vCPUs (AMD EPYC).", "DD-RSH-CAM single point, with a search for lower states, in our DFT code, 2 runs (54 atoms): 17 to 24 s each on one H200.", "DD-RSH-CAM relaxation, with a search for lower states, in our DFT code, 6 runs (54 atoms): 18 to 59 s each on one H200.", "DD-RSH-CAM band edges of the host in our DFT code (2 atoms): 8 s on 16 vCPUs (AMD EPYC).", "DD-RSH-CAM relaxation, with a search for lower states, in our DFT code, 2 runs (54 atoms): 538 to 569 s each on 8 vCPUs (AMD EPYC, Intel Xeon).", "DD-RSH-CAM relaxation, with a search for lower states, in our DFT code (54 atoms): 23 s on one H100.", "HSE06 single point of a reference in our DFT code, 2 runs (1 to 2 atoms): 9 to 12 s each on 8 vCPUs (AMD EPYC).", "r²SCAN single point, with a search for lower states, in our DFT code, 4 runs (54 atoms): 26 to 80 s each on 8 vCPUs (AMD EPYC).", "r²SCAN single point of a reference in our DFT code, 2 runs (1 to 2 atoms): 2 to 3 s each on 8 vCPUs (AMD EPYC).", "G₀W₀ of the host in our DFT code (2 atoms): 6 s on 16 vCPUs (AMD EPYC).", "G₀W₀ of a doped supercell in our DFT code (54 atoms): 93 s on 16 vCPUs (Intel Xeon)."]}